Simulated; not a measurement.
{"formula": "RhIBr2", "space_group": "C2/m", "property": "orbital make-up of the electronic states", "method": {"name": "r²SCAN+rVV10, with Löwdin's projections of the states", "program": "our DFT code", "known_error": "In our tests on 61 crystals, our DFT code and VASP agreed within 0.05 eV on a centre and 1 point on a share nine times in ten, but another choice of orbitals often changes a share by 10 to 60% of itself, and typically moves a centre by 0.1 eV, or by 0.3 for an early metal's d and 0.7 for a metal's p."}, "notes": ["Our DFT code projects the states on free atoms' orbitals, made orthogonal by Löwdin's method, and our own script averages over energy, so counts and shares are approximate.", "A shell's centre is the mean energy of the middle 80% of its filled states, over all its element's atoms, and its marks are the means around their 10% and 90% points. Its count includes its share of the bonds, so a formally empty shell has one too.", "Energies are from the valence-band top, and states are counted down to −12 eV, or −17 for I 5p and Br 4p. A shell may have gaps between its marks, so its centre is a mean and needn't be a level. Weight in a distant band can pull a mark far out, and the centre too.", "The shares of the highest filled and the lowest empty state are means over any states that are degenerate with them. Those within 0.3 eV can differ, since a flatter band nearby can outweigh that state.", "The rest of the states lies in shells that aren't named, such as most elements' outer s, or in no orbital, as between the atoms. Most metals' empty p shells aren't projected on, so their neighbours' counts and shares take in part of that weight.", "These states are calculated without spin–orbit coupling, which would split Br 4p and I 5p.", "The remaining notes are on the crystal's structure and ground state.", "In our tests on compounds of Rh, Ir, Pd, Pt or Au with oxygen or a halogen, the gap in r²SCAN+rVV10 was typically 30 to 50% narrower than HSE06's, which may itself be too wide."], "values": {"filled_shells": {"Rh 4d": {"electrons_per_atom": 7.9, "centre_eV": -2.46, "lower_mark_eV": -4.7, "upper_mark_eV": -0.6}, "I 5p": {"electrons_per_atom": 5.0, "centre_eV": -2.58, "lower_mark_eV": -4.8, "upper_mark_eV": -0.5}, "Br 4p": {"electrons_per_atom": 5.2, "centre_eV": -3.11, "lower_mark_eV": -5.0, "upper_mark_eV": -0.9}}, "shares_within_0.3_eV_of_the_valence_band_top_percent": {"I 5p": 42, "Rh 4d": 38, "Br 4p": 19, "the rest": 1}, "shares_within_0.3_eV_of_the_conduction_band_bottom_percent": {"Rh 4d": 49, "Br 4p": 29, "I 5p": 17, "the rest": 6}, "shares_of_the_highest_filled_state_percent": {"I 5p": 44, "Rh 4d": 38, "Br 4p": 18}, "shares_of_the_lowest_empty_state_percent": {"Rh 4d": 48, "Br 4p": 28, "I 5p": 18, "the rest": 6}}, "structure": {"cell": {"a": 6.373, "b": 11.413, "c": 6.432, "beta": 106.52}, "sites": [["Rh", "4g", 0, 0.1693, 0], ["I", "4i", 0.2251, 0, 0.2416], ["Br", "8j", 0.2553, 0.1779, 0.7705]], "relaxed_in": "r²SCAN+rVV10", "starting_structure": "a calculated one from the Open Quantum Materials Database"}, "ground_state": {"method": "r²SCAN+rVV10", "program": "our DFT code", "energy_above_hull_meV_per_atom": 0, "magnetic_order": "none"}, "run_times": {"this_property": ["Our DFT code, r²SCAN+rVV10 single point with density of states (8 atoms, 100 k-points, 1,089-point k-mesh for the density of states): 36 s on 16 vCPUs (Intel Xeon)."]}}